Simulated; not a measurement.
{"formula": "YMnCuGe2", "space_group": "I-4m2", "property": "relaxed structure and formation energy", "method": {"name": "r²SCAN", "program": "dft", "known_error": "On magnetic metals in our tests, it missed measured formation enthalpies by 0.08 eV per atom and volumes by 2% on average. Its competing phases and elements may have used any of our builds. Put on one zero, their energies agreed within 0.13 meV per atom in nine of ten, but about one magnetic run in fifty ended in another state."}, "notes": ["A learned potential took the relaxation's first steps, and DFT finished it. No distortion of lower symmetry was looked for, except any that an order of spins or orbitals brings, so the crystal may be unstable against one.", "The hull is built from a list of measured and predicted phases of these elements, in the same method. Most of those were relaxed by a learned potential and then loosely by DFT, which in a few left the potential's cell as it was.", "In our tests the cohesive energies of 22 transition metals missed by 0.4 eV per atom on average, and a compound carries its elements' errors in proportion.", "The states at the Fermi level are averaged over about 0.1 eV.", "The formation energy is relative to hcp Y (ferromagnetic in r²SCAN, unlike the real metal; the moments lower that metal by about 40 meV per Y atom), antiferromagnetic δ-Mn (lower in r²SCAN than its usual form), fcc Cu and diamond Ge.", "Our list of phases has no other structure of this formula, so none was compared.", "r²SCAN can give a metal moments that are too large, or that the real one lacks, and can choose the wrong order."], "structure": {"cell": {"a": 4.053, "c": 10.621}, "sites": [["Y", "2a", 0, 0, 0], ["Mn", "2c", 0, 0.5, 0.25], ["Cu", "2d", 0, 0.5, 0.75], ["Ge", "4e", 0, 0, 0.3829]], "relaxed_in": "r²SCAN", "before_relaxation": {"source": "a calculated one from the Alexandria database", "space_group": "I-4m2", "cell": {"a": 4.057, "c": 10.624}, "sites": [["Y", "2a", 0, 0, 0], ["Mn", "2c", 0, 0.5, 0.25], ["Cu", "2d", 0, 0.5, 0.75], ["Ge", "4e", 0, 0, 0.3816]]}}, "values": {"formation_energy_eV_per_atom": -0.554, "energy_above_hull_meV_per_atom": 16, "cohesive_energy_eV_per_atom": 4.35, "band_gap_eV": 0.0, "states_at_fermi_level_per_eV_per_atom": 0.42, "unenhanced_sommerfeld_coefficient_mJ_per_K2_per_mol_of_atoms": 0.99, "density_g_per_cm3": 6.71, "volume_Å3_per_atom": 17.44, "magnetic_order": "ferromagnetic", "kind_of_order_is_decided_in_this_method": true, "net_moment_μB_per_formula_unit": 3.69, "dimensions_of_bonding": 3, "is_polar": false, "nearest_neighbours_Å": {"Cu–Ge": 2.47, "Mn–Ge": 2.47, "Y–Ge": 3.12}, "neighbours": {"Y": "8 Ge at 3.12 Å, 4 Mn at 3.34 Å and 4 Cu at 3.34 Å", "Mn": "4 Ge at 2.47 Å, 4 Cu at 2.87 Å and 4 Y at 3.34 Å", "Cu": "4 Ge at 2.47 Å, 4 Mn at 2.87 Å and 4 Y at 3.34 Å", "Ge": "2 Mn at 2.47 Å, 2 Cu at 2.47 Å, 1 Ge at 2.49 Å and 4 Y at 3.12 Å"}, "lowest_mixture_of_other_formulas": [{"formula": "YCu2Ge2", "space_group": "I4/mmm", "share_of_atoms": 0.5, "formation_energy_eV_per_atom": -0.552, "structure_is_from": "the Materials Project"}, {"formula": "YMn2Ge2", "space_group": "I4/mmm", "share_of_atoms": 0.5, "formation_energy_eV_per_atom": -0.588, "structure_is_from": "the Materials Project"}], "energy_above_that_mixture_meV_per_atom": 16}, "run_times": {"relaxation_and_ground_state": ["The learned potential PET-OMat, first guess at the structure, which DFT may not use (5 atoms): 14 s on 4 vCPUs (AMD EPYC).", "r²SCAN single point, 8 runs (spin-polarised): from 9 s (5 atoms, 128 k-points) to 27 s (5 atoms, 972 k-points) on 4 vCPUs (AMD EPYC), summing to 2.2 min.", "r²SCAN single point, 3 runs (spin-polarised): from 15 s (10 atoms, 288 k-points, light settings) to 23 s (10 atoms, 560 k-points) on 16 vCPUs (AMD EPYC), summing to 60 s.", "r²SCAN relaxation (5 atoms, 512 k-points, spin-polarised, 5 steps): 23 s on 4 vCPUs (AMD EPYC).", "r²SCAN relaxation (10 atoms, 240 k-points, spin-polarised, 4 steps): 21 s on 16 vCPUs (AMD EPYC).", "r²SCAN single point with band energies (5 atoms, 972 k-points, bands at 210 k-points, spin-polarised): 14 s on 16 vCPUs (AMD EPYC).", "Together these used 37 vCPU-minutes."]}}